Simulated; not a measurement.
{"formula": "BiAlO3", "space_group": "R3c", "property": "piezoelectric response", "method": {"name": "r²SCAN, from the Berry phases and stresses of strained cells, the Born charges and the vibrations at Γ, at 0 K", "program": "dft", "known_error": "In our tests of r²SCAN on three crystals like wurtzite, d₃₃ was 2 to 20% from the measured one, and a soft crystal's coefficients, or those whose electrons' and atoms' parts largely cancel, can be much further off."}, "notes": ["The coefficients are the independent ones of one domain, in Voigt's notation, with x along a and y in the plane of a and b. e is for a held strain, and d for a free crystal.", "The values leave out spin–orbit coupling.", "The remaining notes are on the crystal's structure and ground state.", "The measured crystal that matches it was made under high pressure, and may be only metastable at normal pressure.", "A real form can lie above another if it is made at high pressure or temperature. DFT can also misrank two forms, as r²SCAN puts rutile above anatase, and hcp Co above bcc.", "With spin–orbit coupling a gap in r²SCAN is usually too narrow, so it needn't be nearer the real one than the gap without."], "caution": "The crystal's structure or ground state is in some doubt; see the notes after the results.", "structure": {"cell": {"a": 5.373, "c": 13.357}, "sites": [["Bi", "6a", 0, 0, 0], ["Al", "6a", 0, 0, 0.2241], ["O", "18b", 0.1353, 0.3445, 0.295]], "relaxed_in": "r²SCAN", "starting_structure": "a measured one from the Crystallography Open Database"}, "values": {"largest_longitudinal_e_C_per_m2": 5.97, "largest_longitudinal_d_pC_per_N": 70.1, "largest_shear_d_pC_per_N": 138, "size_of_hydrostatic_d_pC_per_N": 26.8, "largest_longitudinal_g_mV_m_per_N": 84.9, "largest_thickness_coupling_k2_percent": 35.6, "largest_shear_thickness_coupling_k2_percent": 48.4, "largest_clamped_film_e31f_C_per_m2": 6.4, "largest_harvesting_figure_GPa": 45.1, "e_C_per_m2": {"e15": 4.34, "e22": 1.07, "e31": 2.57, "e33": 4.57}, "d_pC_per_N": {"d15": 124, "d22": 30.3, "d31": 4.6, "d33": 17.7}, "elastic_constants_GPa": {"C11": 312, "C12": 111, "C13": 35.7, "C33": 240, "C44": 54.8, "C14": 40.4}}, "measured": ["Measured: piezoelectric coefficient d33 28 pC/N (rhombohedral, ceramic, made under high pressure)."], "ground_state": {"method": "r²SCAN", "program": "dft", "energy_above_hull_meV_per_atom": 53, "magnetic_order": "none"}, "notes_on_the_results": {"notes": ["The longitudinal e is largest in size along (x, y, z) = (0.00, 0.72, 0.69), at +5.97 C/m². Of that, −0.15 comes from the electrons with the atoms held, and +6.12 from the atoms' shifts.", "A plate's most nearly longitudinal thickness vibration has a coupling k² of up to 35.6%, with the plate's normal along (x, y, z) = (0.00, 0.69, 0.73). Along it, the static permittivity with the cell held is 42.4, and the stiffness against stretching is 171 GPa. A shear thickness vibration's k² is up to 48.4%, with the normal along a.", "In a film that its substrate holds in the plane, the transverse coefficient e₃₁,f, which is the charge on its faces for a stretch in the plane, is up to 6.40 C/m² in size, with the film's normal along (x, y, z) = (0.00, −1.00, 0.00). The harvesting figure e₃₁,f²/ε is up to 45.1 GPa, with the normal along (x, y, z) = (0.00, −1.00, 0.00), where the film's relative permittivity is 103.", "In size, the largest longitudinal d is 70.1 pC/N, along (x, y, z) = (0.00, 0.86, 0.52). The largest voltage coefficient g of a plate with electrodes on its faces, which is d over the free crystal's permittivity, both along its normal, is 84.9 mV m/N, along (x, y, z) = (0.00, 0.69, 0.72). The largest shear coefficient of any cut is 138 pC/N in size, with the field along a, and the shear in a plane that contains the field. The hydrostatic coefficient, which is the polarisation that an equal pressure on all sides gives, is 26.8 pC/N in size. For a field along the polar axis, in whichever sense gives the larger result, the least of the three principal strain coefficients is 4.6 pC/N, so the crystal swells in every direction.", "The remaining notes are on the crystal's structure and ground state.", "Another structure of this formula, one built by analogy with a form of BiGaO₃, in space group Pcca, lies 7 meV per atom below the crystal.", "Without spin–orbit coupling, a wide gap in r²SCAN of an oxide of Bi is typically within about 10% of the measured edge of absorption."]}, "run_times": {"this_property": ["r²SCAN DFPT Γ-point phonons, permittivity and Born charges with their ground state (10 atoms, 108 k-points, 600-point k-mesh for the field's response in a reduced basis): 90 s on 16 vCPUs (AMD EPYC).", "r²SCAN single point with Berry-phase polarisation, 5 runs (10 atoms, 5×5×5 k-mesh): 6 to 12 s each on 4 vCPUs (AMD EPYC), summing to 47 s.", "Together these used 27 vCPU-minutes."]}}